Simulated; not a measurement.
{"material": "amorphous Ge₁₂Se₈₈", "nominal_atomic_percent": {"Ge": 12.0, "Se": 88.0}, "how_its_cells_were_made": "A learned potential (a NEP) cooled 6 melts of about 100 atoms (starting temperature 1200 K) at 0.7 K/ps, under 0.3 GPa, and another, PET-MAD, annealed them. VASP, in r²SCAN+rVV10 without spin, then relaxed each glass's atoms and volume at 0 K. The melts were cooled under a load, which was chosen to bring six trial glasses near their measured densities. So fast a quench leaves more disorder than a real glass has, and the composition may really crystallise or unmix.", "cell": "Number 2 of 6. One cell's values scatter about the glass's.", "atoms_in_the_cell": {"Ge": 12, "Se": 88}, "structure": {"method": "A learned potential's quench, last relaxed in r²SCAN+rVV10 by our DFT code.", "cubic_cell_side_angstrom": 14.629, "positions_angstrom": {"Ge": [[12.04, 6.48, 1.36], [2.61, 13.91, 1.58], [14.52, 7.78, 3.37], [3.85, 13.09, 12.85], [0.18, 12.98, 13.27], [3.79, 9.51, 12.42], [11.36, 3.22, 3.43], [12.99, 13.61, 7.63], [7.54, 2.99, 11.77], [8.65, 5.29, 3.96], [13.19, 5.53, 10.2], [5.03, 5.99, 5.5]], "Se": [[0.95, 12.4, 0.8], [14.5, 3.69, 4.47], [5.42, 2.08, 2.62], [13.32, 11.07, 13.15], [0.44, 4.15, 12.86], [7.91, 8.35, 5.54], [0.71, 10.0, 3.32], [4.63, 11.15, 13.93], [12.65, 12.64, 3.17], [5.28, 3.9, 8.32], [4.37, 0.47, 8.06], [9.47, 2.37, 13.07], [4.97, 1.61, 4.83], [4.07, 0.1, 14.57], [4.11, 9.95, 10.09], [10.04, 6.68, 8.94], [3.54, 5.14, 3.79], [7.75, 8.97, 9.88], [13.01, 10.56, 9.39], [3.42, 11.84, 6.69], [0.65, 6.75, 5.41], [9.47, 2.07, 2.57], [7.27, 13.24, 3.34], [10.47, 9.0, 14.03], [8.62, 4.13, 1.85], [11.1, 13.41, 4.75], [13.5, 0.33, 13.06], [3.47, 12.92, 3.57], [8.76, 7.63, 3.46], [1.65, 1.06, 2.8], [0.62, 9.81, 9.31], [7.24, 5.15, 8.86], [0.84, 6.5, 1.62], [7.77, 1.09, 14.18], [13.88, 7.14, 14.62], [5.1, 4.46, 2.22], [3.34, 2.91, 10.75], [7.36, 13.61, 5.67], [9.42, 2.77, 9.22], [11.31, 11.22, 1.87], [11.1, 1.24, 9.84], [4.17, 7.6, 0.52], [12.49, 4.2, 1.59], [6.09, 2.68, 13.63], [7.24, 9.77, 0.97], [13.14, 3.59, 11.61], [5.46, 14.0, 11.33], [0.82, 8.25, 11.07], [7.87, 10.75, 8.37], [12.38, 7.44, 11.37], [13.22, 12.85, 9.88], [2.34, 8.36, 5.96], [11.68, 5.02, 8.4], [7.12, 1.31, 5.79], [1.12, 3.04, 6.34], [0.72, 5.56, 9.2], [7.05, 4.7, 5.63], [6.3, 7.68, 1.52], [13.04, 1.79, 4.31], [8.57, 12.5, 9.85], [11.48, 12.05, 6.62], [0.61, 2.17, 1.04], [13.26, 0.91, 0.66], [5.57, 8.33, 5.34], [10.18, 6.51, 11.27], [2.84, 9.16, 3.81], [1.09, 11.63, 6.6], [4.71, 7.38, 12.85], [7.39, 1.65, 9.8], [11.19, 11.95, 12.88], [5.54, 8.19, 9.52], [8.24, 9.41, 13.51], [12.15, 7.79, 3.35], [1.97, 2.38, 12.57], [0.34, 13.89, 6.35], [2.52, 1.63, 8.89], [10.45, 12.8, 0.36], [10.59, 4.64, 5.15], [7.28, 12.47, 11.73], [10.03, 6.75, 0.19], [1.87, 13.04, 11.56], [12.09, 1.18, 7.65], [5.45, 11.78, 3.13], [4.17, 12.83, 8.7], [7.11, 5.27, 11.22], [14.56, 3.44, 8.32], [3.86, 5.61, 7.56], [1.48, 9.4, 13.01]]}}, "density": {"method": "The volume that VASP's r²SCAN+rVV10 gave after the learned potential's quench.", "known_error": "It was about 4% under the measured density in 32 chalcogenide glasses and films.", "g_per_cm3": 4.15}, "thermal_conductivity": {"method": "Calculated by the harmonic theory of Allen and Feldman, in r²SCAN+rVV10 without spin, by our plane-wave PAW DFT code. That relaxed the cell's atoms again at its volume, to 0.003 eV/Å, and found its force constants by perturbation theory, at 300 eV and Γ. They were interpolated to 4×4×4 wavevectors, with the long-ranged forces of the Born charges. A mode's diffusivity sums its couplings to the others by the heat flux, and we gave that sum's delta function a Gaussian's standard deviation of 0.37 meV, which is four spacings of the lower half of the modes. The modes have Bose–Einstein statistics, and the structure is frozen at every temperature. Anharmonicity, the long free paths of sound waves, any electrons' heat and a film's interfaces are left out.", "known_error": "It usually reads low, and it failed its check on changes. For about 35 chalcogenide glasses and films at room temperature, it gave a median of about 0.75 of the measured value, and 0.6 to 1.15 for eight in ten. Most bulk selenides read about 0.7, as did Ge₂Sb₂Te₅, the best-measured film, while one laboratory's films and two Te-rich glasses mostly read high. It followed the changes among bulk Ge–Ga–Se glasses, but among like tellurides it did worse than assuming none. Other temperatures are unchecked, and many such glasses soften or crystallise below 600 K.", "at_300_k_w_per_m_k": 0.11, "along_x_y_and_z_at_300_k_w_per_m_k": [0.122, 0.0994, 0.11], "by_temperature_w_per_m_k": {"100 K": 0.102, "150 K": 0.106, "200 K": 0.109, "250 K": 0.11, "300 K": 0.11, "400 K": 0.111, "500 K": 0.111, "600 K": 0.111}}, "dielectric_response": {"method": "Perturbation theory in r²SCAN+rVV10 by our DFT code, on one shifted k-point, with the ions' part from the harmonic modes at Γ. One soft mode can dominate that part in a cell.", "known_error": "These weren't checked against measurements, and defect levels in a quenched cell's gap can inflate them. In 99 chalcogenide cells the electronic constant was a median 6% above that of a method in VASP, and the static one 9%.", "electronic_dielectric_constant": 6.6, "static_dielectric_constant": 8.05, "mean_born_charges_e": {"Ge": 2.29, "Se": -0.31}}, "run_times": ["r²SCAN+rVV10 relaxation, perturbation theory with a field and Allen–Feldman sums in our DFT code (100 atoms): 1,180 s on 16 vCPUs (AMD EPYC)."]}